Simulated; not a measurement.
{"formula": "SmTaO4", "space_group": "C2/c", "property": "effective masses", "method": {"name": "r²SCAN without spin–orbit coupling or phonons, as the bare bands' conductivity masses, averaged over each edge's carriers at 300 K", "program": "Our DFT code and BoltzTraP2 26.3.1", "known_error": "We have no test with 4f electrons in the core, and in our tests against HSE06 with spin–orbit coupling, r²SCAN's mean masses were 8% off for the electrons of 12 semiconductors and 13% off for the holes of nine, which were mostly too light."}, "notes": ["A carrier's mass is the harmonic mean over directions.", "The distance to the next band is the least at one k-point, among the states within 0.1 eV of the edge.", "Spin–orbit coupling on its heavy atoms can change the masses markedly.", "Real 4f levels, which are left out, can lie within the gap, and then take the place of a band edge.", "Coordinates of k are in the reciprocal axes of the conventional cell.", "The remaining notes are on the crystal's structure and ground state.", "Sm is calculated as trivalent, with its 4f electrons held in the core, so their moment and levels are left out. Its PAW file is pslibrary's, regenerated with an added f projector that was set by agreement with VASP.", "Sm's empty 4f level may really lie below the conduction band, and narrow the gap.", "The gap in r²SCAN is usually too narrow, unless a real 4f level lies inside it.", "The ground state's values with spin–orbit coupling are our DFT code's without it, plus the changes that VASP finds in r²SCAN, since our DFT code can't add it with our PAW files that hold 4f electrons in the core."], "structure": {"cell": {"a": 7.098, "b": 11.162, "c": 5.106, "beta": 130.27}, "sites": [["Sm", "4e", 0, 0.1315, 0.25], ["Ta", "4e", 0, 0.6004, 0.25], ["O", "8f", 0.1527, 0.2924, 0.6601], ["O", "8f", 0.2384, 0.4685, 0.2042]], "relaxed_in": "r²SCAN", "starting_structure": "a calculated one from the Materials Project"}, "values": {"electron_mass_mₑ": 1.3, "electron_masses_by_direction_mₑ": {"at 14° from c": 0.95, "along b": 1.5, "at 14° from the normal to the bc plane": 1.7}, "electron_density_of_states_mass_mₑ": 1.8, "effective_density_of_conduction_states_at_300_K_per_cm3": 6.2e+19, "conduction_bottom_at": "zone-boundary point k = (0, 1, 0)", "distance_to_the_next_conduction_band_eV": 0.17, "hole_mass_mₑ": 2.2, "hole_masses_by_direction_mₑ": {"at 5° from the normal to the ab plane": 1.1, "at 5° from a": 3.0, "along b": 6.0}, "hole_density_of_states_mass_mₑ": 2.7, "effective_density_of_valence_states_at_300_K_per_cm3": 1.1e+20, "valence_top_at": "Γ", "distance_to_the_next_valence_band_eV": 0.17}, "ground_state": {"method": "r²SCAN", "program": "our DFT code", "energy_above_hull_meV_per_atom": 0, "magnetic_order_without_4f_moments": "none"}, "run_times": {"this_property": ["Our DFT code, r²SCAN single point with band energies, 5 runs (12 atoms, 60 k-points): from 8 s (bands at 109 k-points) to 11 s (bands at 320 k-points) on 16 vCPUs (AMD EPYC), summing to 51 s.", "BoltzTraP2, band interpolation and Boltzmann transport (12 atoms, 6 bands, 627 irreducible k-points): 12 s on 4 vCPUs (AMD EPYC).", "Together these used 14 vCPU-minutes."]}}